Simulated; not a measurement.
{"formula": "C11H13BrN2O", "space_group": "P2_1", "property": "effective masses", "method": {"name": "r²SCAN+rVV10 without spin–orbit coupling or phonons, as the bare bands' conductivity masses, averaged over each edge's carriers at 300 K", "program": "The DFT code and BoltzTraP2 26.3.1"}, "notes": ["A carrier's mass is the harmonic mean over directions.", "The distance to the next band is the least at one k-point, among the states within 0.1 eV of the edge.", "A density-of-states mass gives the effective density of states at 300 K, and can lie under the conductivity mass where a band isn't parabolic.", "Values are capped at 50 mₑ. A heavier mass is only rough, and the interpolation's noise can make it far too light.", "Coordinates of k are in the reciprocal axes of the conventional cell.", "The remaining notes are on the crystal's structure and ground state.", "In a crystal of molecules, the gap in r²SCAN+rVV10 was typically 35 to 45% narrower than by G₀W₀ in our tests."], "values": {"electron_mass_mₑ": 7.1, "electron_masses_by_direction_mₑ": {"along a": 3.5, "along b": 7.4, "along c": "over 50"}, "electron_density_of_states_mass_mₑ": 12, "effective_density_of_conduction_states_at_300_K_per_cm3": 9.9e+20, "conduction_bottom_at": "near k = (0.38, 0.04, 0.46)", "distance_to_the_next_conduction_band_eV": 0.0, "hole_mass_mₑ": 24, "hole_masses_by_direction_mₑ": {"at 25° from the normal to the bc plane": 12, "along b": 31, "at 12° from [10−1]": "over 50"}, "hole_density_of_states_mass_mₑ": 18, "effective_density_of_valence_states_at_300_K_per_cm3": 1.9e+21, "valence_top_at": "Γ", "distance_to_the_next_valence_band_eV": 0.0}, "structure": {"cell": {"a": 7.212, "b": 8.114, "c": 9.161, "beta": 91.28}, "sites": [["C", "2a", 0.0128, 0, 0.1292], ["C", "2a", 0.0775, 0.8346, 0.4357], ["C", "2a", 0.1039, 0.3828, 0.6365], ["C", "2a", 0.1114, 0.8766, 0.5817], ["C", "2a", 0.1416, 0.514, 0.989], ["C", "2a", 0.214, 0.7494, 0.3613], ["C", "2a", 0.2676, 0.4321, 0.8748], ["C", "2a", 0.2771, 0.8348, 0.6525], ["C", "2a", 0.382, 0.7079, 0.4295], ["C", "2a", 0.3987, 0.2998, 0.9291], ["C", "2a", 0.4113, 0.7522, 0.5742], ["H", "2a", 0.0246, 0.1148, 0.1927], ["H", "2a", 0.0061, 0.9438, 0.6405], ["H", "2a", 0.1505, 0.9584, 0.0991], ["H", "2a", 0.1197, 0.4343, 0.0831], ["H", "2a", 0.142, 0.507, 0.5986], ["H", "2a", 0.1831, 0.637, 0.0235], ["H", "2a", 0.1903, 0.7162, 0.248], ["H", "2a", 0.2136, 0.2995, 0.6002], ["H", "2a", 0.2055, 0.1376, 0.8693], ["H", "2a", 0.3032, 0.8637, 0.7665], ["H", "2a", 0.3471, 0.5252, 0.8158], ["H", "2a", 0.4007, 0.0452, 0.9561], ["H", "2a", 0.4868, 0.6411, 0.3706], ["O", "2a", 0.4498, 0.836, 0.0127], ["N", "2a", 0.0998, 0.3753, 0.7945], ["N", "2a", 0.3359, 0.1467, 0.9119], ["Br", "2a", 0.3615, 0.1949, 0.3294]], "relaxed_in": "r²SCAN+rVV10", "starting_structure": "a measured one from the Crystallography Open Database"}, "ground_state": {"method": "r²SCAN+rVV10", "program": "dft", "energy_above_hull_meV_per_atom": 234, "magnetic_order": "none"}, "notes_on_the_results": {"notes": ["Electrons, whose edge lies at a point near k = (0.38, 0.04, 0.46): 3.54 mₑ along a, 7.40 along b and 170 along c, with a harmonic mean of 7.08. Their density-of-states mass, with all bands and valleys, is 11.6 mₑ. At the edge's own wavevector, the next band lies 0.18 eV higher. Among the states within 0.1 eV of the edge, that vertical distance falls to zero.", "Holes, whose edge lies at Γ: 11.9 mₑ at 25° from the normal to the bc plane, 30.7 along b and 98 at 12° from [10−1], with a harmonic mean of 23.6. Their density-of-states mass, with all bands and valleys, is 17.7 mₑ. At the edge's own wavevector, the next band lies 0.04 eV lower. Among the states within 0.1 eV of the edge, that vertical distance falls to zero."], "on_the_method": {"known_error": "We have no test on crystals of molecules or on bands as narrow as its electrons' and holes', whose masses depend strongly on the functional, and whose real carriers often hop as small polarons."}}, "run_times": {"this_property": ["r²SCAN+rVV10 single point with band energies, 6 runs (56 atoms, 24 k-points): from 8 s (bands at 1 k-point) to 2.2 min (bands at 320 k-points) on 16 vCPUs, summing to 5.5 min.", "BoltzTraP2, band interpolation and Boltzmann transport (56 atoms, 8 bands, 528 irreducible k-points): 5 s on 4 vCPUs (AMD EPYC).", "Together these used 89 vCPU-minutes."]}}